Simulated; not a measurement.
{"formula": "Zn4Ga9Al11", "space_group": "Cmmm", "property": "Bader charges", "method": {"name": "r²SCAN, with Bader's analysis of the density", "program": "our DFT code", "known_error": "In our tests on over 100 crystals, our DFT code's and VASP's mean charges of an element differed by 0.01 e in the median, and by about 0.3 e at most, in perchlorates, where our DFT code's match a calculation with all the electrons."}, "notes": ["Sites are numbered by element in the order of the structure's list, and are given only where an element's atoms differ by 0.05 e or more.", "A Bader charge is not an oxidation state: in a salt it's usually smaller, and in an alloy it also counts how the atoms share the space.", "Our own script averages the atoms' charges, and gives any maximum of the density on a bond between two like atoms of a non-metal or metalloid to those atoms.", "Electrons between the atoms, as in an electride, count as an atom's unless the density has a maximum there."], "values": {"mean_charges_e": {"Zn": -0.4, "Ga": -0.58, "Al": 0.62}, "charges_of_unlike_sites_e": {"Ga1": -0.4, "Ga2": -0.63, "Ga3": -0.57, "Al1": 0.5, "Al2": 0.66, "Al3": 0.59, "Al4": 0.69, "Al5": 0.6}, "mean_basin_volumes_Å3": {"Zn": 17.1, "Ga": 19.5, "Al": 14.2}}, "structure": {"cell": {"a": 12.621, "b": 16.572, "c": 3.825}, "sites": [["Zn", "8p", 0.1731, 0.0786, 0], ["Ga", "2a", 0, 0, 0], ["Ga", "8p", 0.1071, 0.4028, 0], ["Ga", "8p", 0.1184, 0.2277, 0], ["Al", "2c", 0.5, 0, 0.5], ["Al", "4h", 0.2857, 0, 0.5], ["Al", "4j", 0, 0.1277, 0.5], ["Al", "4j", 0, 0.3062, 0.5], ["Al", "8q", 0.2328, 0.3291, 0.5]], "relaxed_in": "r²SCAN", "starting_structure": "a calculated one from the Alexandria database"}, "ground_state": {"method": "r²SCAN", "program": "our DFT code", "energy_above_hull_meV_per_atom": 112, "magnetic_order": "none"}, "run_times": {"this_property": ["Our DFT code, r²SCAN single point with Bader charges (24 atoms, 210 k-points): 35 s on 16 vCPUs (Intel Xeon)."]}}